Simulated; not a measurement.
{"formula": "CaU(PO4)2", "space_group": "Pnma", "property": "infrared spectrum", "method": {"name": "r²SCAN+U (U = 1 eV on uranium), from the harmonic vibrations at Γ and the Born charges, with those charges from Berry phases, and with the electronic permittivity in HSE06", "program": "dft", "known_error": "In our tests of r²SCAN on 200 measured infrared and Raman lines of 41 crystals, half of the frequencies were within 1.6% and nine in ten within 7%, soft ones worst, but no intensity was compared with a measurement; none of those tests was on a magnet."}, "notes": ["In our tests HSE06's electronic permittivity was 5% below the measured one in MnO, and 7 to 25% below PBEsol+U's in four oxides.", "By symmetry, the optical modes are 22Ag + 14B1g + 22B2g + 14B3g, seen in Raman spectra alone; 21B1u + 13B2u + 21B3u, seen in infrared spectra alone; and 14Au, seen in neither.", "Only a few kinds of bond are examined in naming a mode's motion, so it may also stretch others.", "The lines are at their harmonic, transverse frequencies. Stability away from Γ wasn't calculated. Intensities are areas, averaged over directions and for a mole of the formula as it's written. A relative one has the largest as 100, and is null where symmetry forbids the line. Brackets give the direction of the field that is absorbed. Only the main shares of the kinetic energy are given.", "The values leave out spin–orbit coupling.", "The remaining notes are on the crystal's structure and ground state.", "The ground state's moments on uranium are the spins alone, without the orbital moments that spin–orbit coupling brings. The real moments on uranium, and their order, may be quite different, or they may vanish.", "In our tests on UO₂, CeO₂ and CeF₃, the gap in r²SCAN+U was about 1 to 3 eV too narrow (against the measured gaps in Chen and Kaltsoyannis, J. Phys. Chem. C 126, 11426, 2022; Lukens et al., Chemical Science, 2023; and Itoh et al., Journal of Luminescence, 2009).", "With spin–orbit coupling a gap in r²SCAN+U is usually too narrow, so it needn't be nearer the real one than the gap without.", "r²SCAN+U can choose the wrong magnetic order, or give one to a crystal that really has none."], "caution": "The crystal's structure or ground state is in some doubt; see the notes after the results.", "values": {"infrared_active_lines": 55, "strongest_line_cm-1": 958, "its_intensity_km_per_mol": 2660, "total_intensity_km_per_mol": 10997, "highest_polar_longitudinal_frequency_cm-1": 1170, "lines": [{"frequency_cm-1": 34, "symmetry": "B3g", "relative_intensity": null, "raman_active": true, "kinetic_energy": "U 55%, O 25%"}, {"frequency_cm-1": 42, "symmetry": "Au", "relative_intensity": null, "raman_active": false, "kinetic_energy": "U 54%, O 26%"}, {"frequency_cm-1": 57, "symmetry": "Ag", "relative_intensity": null, "raman_active": true, "kinetic_energy": "U 60%, O 22%"}, {"frequency_cm-1": 58, "symmetry": "B1g", "relative_intensity": null, "raman_active": true, "kinetic_energy": "U 61%, O 21%"}, {"frequency_cm-1": 65, "symmetry": "Ag", "relative_intensity": null, "raman_active": true, "kinetic_energy": "U 65%, O 18%"}, {"frequency_cm-1": 74, "symmetry": "B3u (∥ a)", "relative_intensity": 0, "raman_active": false, "kinetic_energy": "U 67%, O 18%"}, {"frequency_cm-1": 89, "symmetry": "B2g", "relative_intensity": null, "raman_active": true, "kinetic_energy": "U 83%"}, {"frequency_cm-1": 110, "symmetry": "B1g", "relative_intensity": null, "raman_active": true, "kinetic_energy": "O 99%", "motion": "turns PO₄ groups"}, {"frequency_cm-1": 113, "symmetry": "B1u (∥ c)", "relative_intensity": 0, "raman_active": false, "kinetic_energy": "U 84%"}, {"frequency_cm-1": 121, "symmetry": "B2g", "relative_intensity": null, "raman_active": true, "kinetic_energy": "U 81%"}, {"frequency_cm-1": 132, "symmetry": "B2u (∥ b)", "relative_intensity": 2, "raman_active": false, "kinetic_energy": "O 48%, U 22%, P 20%"}, {"frequency_cm-1": 136, "symmetry": "B3u (∥ a)", "relative_intensity": 1, "raman_active": false, "kinetic_energy": "U 33%, O 29%, Ca 19%"}, {"frequency_cm-1": 139, "symmetry": "B3g", "relative_intensity": null, "raman_active": true, "kinetic_energy": "O 91%", "motion": "turns PO₄ groups"}, {"frequency_cm-1": 142, "symmetry": "Ag", "relative_intensity": null, "raman_active": true, "kinetic_energy": "Ca 44%, O 23%, U 21%"}, {"frequency_cm-1": 143, "symmetry": "Au", "relative_intensity": null, "raman_active": false, "kinetic_energy": "O 62%, U 27%"}, {"frequency_cm-1": 148, "symmetry": "B2g", "relative_intensity": null, "raman_active": true, "kinetic_energy": "O 39%, Ca 39%, P 20%", "motion": "shifts PO₄ groups"}, {"frequency_cm-1": 148, "symmetry": "B3u (∥ a)", "relative_intensity": 0, "raman_active": false, "kinetic_energy": "Ca 43%, O 25%, P 16%"}, {"frequency_cm-1": 149, "symmetry": "Ag", "relative_intensity": null, "raman_active": true, "kinetic_energy": "O 47%, U 29%, P 18%"}, {"frequency_cm-1": 149, "symmetry": "B1u (∥ c)", "relative_intensity": 3, "raman_active": false, "kinetic_energy": "Ca 35%, U 34%, O 20%"}, {"frequency_cm-1": 151, "symmetry": "B3g", "relative_intensity": null, "raman_active": true, "kinetic_energy": "O 38%, U 31%, P 17%"}, {"frequency_cm-1": 153, "symmetry": "Au", "relative_intensity": null, "raman_active": false, "kinetic_energy": "O 76%", "motion": "turns PO₄ groups"}, {"frequency_cm-1": 154, "symmetry": "B2g", "relative_intensity": null, "raman_active": true, "kinetic_energy": "O 70%, P 17%"}, {"frequency_cm-1": 157, "symmetry": "B2u (∥ b)", "relative_intensity": 1, "raman_active": false, "kinetic_energy": "O 93%", "motion": "turns PO₄ groups"}, {"frequency_cm-1": 159, "symmetry": "B1g", "relative_intensity": null, "raman_active": true, "kinetic_energy": "O 42%, U 30%, P 18%"}, {"frequency_cm-1": 165, "symmetry": "B1u (∥ c)", "relative_intensity": 0, "raman_active": false, "kinetic_energy": "O 41%, Ca 32%, P 20%"}, {"frequency_cm-1": 177, "symmetry": "Au", "relative_intensity": null, "raman_active": false, "kinetic_energy": "O 83%", "motion": "turns PO₄ groups"}, {"frequency_cm-1": 179, "symmetry": "B2u (∥ b)", "relative_intensity": 2, "raman_active": false, "kinetic_energy": "O 77%, U 15%", "motion": "turns PO₄ groups"}, {"frequency_cm-1": 180, "symmetry": "B3g", "relative_intensity": null, "raman_active": true, "kinetic_energy": "O 93%", "motion": "turns PO₄ groups"}, {"frequency_cm-1": 181, "symmetry": "B2g", "relative_intensity": null, "raman_active": true, "kinetic_energy": "Ca 59%, O 29%"}, {"frequency_cm-1": 183, "symmetry": "B1u (∥ c)", "relative_intensity": 0, "raman_active": false, "kinetic_energy": "O 64%, P 19%, Ca 16%", "motion": "shifts PO₄ groups"}, {"frequency_cm-1": 185, "symmetry": "B3u (∥ a)", "relative_intensity": 0, "raman_active": false, "kinetic_energy": "O 86%", "motion": "turns PO₄ groups"}, {"frequency_cm-1": 187, "symmetry": "Ag", "relative_intensity": null, "raman_active": true, "kinetic_energy": "Ca 52%, O 41%"}, {"frequency_cm-1": 188, "symmetry": "B1g", "relative_intensity": null, "raman_active": true, "kinetic_energy": "O 75%, P 22%", "motion": "shifts PO₄ groups"}, {"frequency_cm-1": 196, "symmetry": "Au", "relative_intensity": null, "raman_active": false, "kinetic_energy": "O 83%", "motion": "turns PO₄ groups"}, {"frequency_cm-1": 196, "symmetry": "B3u (∥ a)", "relative_intensity": 15, "raman_active": false, "kinetic_energy": "O 41%, Ca 40%"}, {"frequency_cm-1": 205, "symmetry": "B3g", "relative_intensity": null, "raman_active": true, "kinetic_energy": "O 94%", "motion": "turns PO₄ groups"}, {"frequency_cm-1": 206, "symmetry": "Ag", "relative_intensity": null, "raman_active": true, "kinetic_energy": "O 72%, P 23%", "motion": "shifts PO₄ groups"}, {"frequency_cm-1": 206, "symmetry": "B2u (∥ b)", "relative_intensity": 0, "raman_active": false, "kinetic_energy": "O 96%", "motion": "turns PO₄ groups"}, {"frequency_cm-1": 210, "symmetry": "B1g", "relative_intensity": null, "raman_active": true, "kinetic_energy": "O 91%", "motion": "turns PO₄ groups"}, {"frequency_cm-1": 217, "symmetry": "B1u (∥ c)", "relative_intensity": 2, "raman_active": false, "kinetic_energy": "O 55%, Ca 32%"}, {"frequency_cm-1": 217, "symmetry": "B2g", "relative_intensity": null, "raman_active": true, "kinetic_energy": "O 41%, Ca 31%, P 21%"}, {"frequency_cm-1": 228, "symmetry": "B1g", "relative_intensity": null, "raman_active": true, "kinetic_energy": "O 56%, Ca 40%"}, {"frequency_cm-1": 231, "symmetry": "B3g", "relative_intensity": null, "raman_active": true, "kinetic_energy": "O 53%, Ca 37%"}, {"frequency_cm-1": 232, "symmetry": "Au", "relative_intensity": null, "raman_active": false, "kinetic_energy": "O 59%, Ca 37%"}, {"frequency_cm-1": 234, "symmetry": "B2u (∥ b)", "relative_intensity": 16, "raman_active": false, "kinetic_energy": "O 53%, Ca 37%"}, {"frequency_cm-1": 235, "symmetry": "B2g", "relative_intensity": null, "raman_active": true, "kinetic_energy": "O 74%, P 16%", "motion": "shifts PO₄ groups"}, {"frequency_cm-1": 235, "symmetry": "Ag", "relative_intensity": null, "raman_active": true, "kinetic_energy": "O 62%, Ca 16%", "motion": "shifts PO₄ groups"}, {"frequency_cm-1": 242, "symmetry": "B3u (∥ a)", "relative_intensity": 0, "raman_active": false, "kinetic_energy": "O 59%, P 17%, Ca 16%", "motion": "shifts PO₄ groups"}, {"frequency_cm-1": 242, "symmetry": "B1u (∥ c)", "relative_intensity": 12, "raman_active": false, "kinetic_energy": "O 68%, P 16%", "motion": "stretches U–O"}, {"frequency_cm-1": 252, "symmetry": "Ag", "relative_intensity": null, "raman_active": true, "kinetic_energy": "O 61%, Ca 26%"}, {"frequency_cm-1": 258, "symmetry": "B3u (∥ a)", "relative_intensity": 7, "raman_active": false, "kinetic_energy": "O 62%, Ca 23%"}, {"frequency_cm-1": 264, "symmetry": "B1g", "relative_intensity": null, "raman_active": true, "kinetic_energy": "O 85%", "motion": "turns PO₄ groups"}, {"frequency_cm-1": 268, "symmetry": "Au", "relative_intensity": null, "raman_active": false, "kinetic_energy": "O 77%"}, {"frequency_cm-1": 269, "symmetry": "B3g", "relative_intensity": null, "raman_active": true, "kinetic_energy": "O 66%, Ca 20%"}, {"frequency_cm-1": 274, "symmetry": "B2g", "relative_intensity": null, "raman_active": true, "kinetic_energy": "O 51%, Ca 32%, P 16%", "motion": "shifts PO₄ groups"}, {"frequency_cm-1": 274, "symmetry": "B1u (∥ c)", "relative_intensity": 19, "raman_active": false, "kinetic_energy": "Ca 44%, O 43%"}, {"frequency_cm-1": 275, "symmetry": "B2u (∥ b)", "relative_intensity": 0, "raman_active": false, "kinetic_energy": "O 60%, Ca 24%"}, {"frequency_cm-1": 279, "symmetry": "B3u (∥ a)", "relative_intensity": 0, "raman_active": false, "kinetic_energy": "O 59%, Ca 22%"}, {"frequency_cm-1": 285, "symmetry": "B1u (∥ c)", "relative_intensity": 8, "raman_active": false, "kinetic_energy": "O 82%", "motion": "stretches U–O"}, {"frequency_cm-1": 287, "symmetry": "Ag", "relative_intensity": null, "raman_active": true, "kinetic_energy": "O 76%, P 16%", "motion": "stretches U–O"}, {"frequency_cm-1": 291, "symmetry": "B2g", "relative_intensity": null, "raman_active": true, "kinetic_energy": "O 76%", "motion": "stretches U–O"}, {"frequency_cm-1": 295, "symmetry": "Au", "relative_intensity": null, "raman_active": false, "kinetic_energy": "O 71%, Ca 22%", "motion": "turns PO₄ groups"}, {"frequency_cm-1": 295, "symmetry": "B1g", "relative_intensity": null, "raman_active": true, "kinetic_energy": "O 67%, Ca 26%", "motion": "turns PO₄ groups"}, {"frequency_cm-1": 299, "symmetry": "B3g", "relative_intensity": null, "raman_active": true, "kinetic_energy": "O 77%, Ca 18%", "motion": "turns PO₄ groups"}, {"frequency_cm-1": 300, "symmetry": "Ag", "relative_intensity": null, "raman_active": true, "kinetic_energy": "O 62%, Ca 31%"}, {"frequency_cm-1": 301, "symmetry": "B2u (∥ b)", "relative_intensity": 7, "raman_active": false, "kinetic_energy": "O 84%", "motion": "turns PO₄ groups"}, {"frequency_cm-1": 306, "symmetry": "B2g", "relative_intensity": null, "raman_active": true, "kinetic_energy": "O 71%, Ca 18%"}, {"frequency_cm-1": 309, "symmetry": "B3u (∥ a)", "relative_intensity": 4, "raman_active": false, "kinetic_energy": "O 77%, Ca 17%", "motion": "turns PO₄ groups"}, {"frequency_cm-1": 318, "symmetry": "B1u (∥ c)", "relative_intensity": 0, "raman_active": false, "kinetic_energy": "O 65%, P 16%, Ca 16%"}, {"frequency_cm-1": 335, "symmetry": "B1g", "relative_intensity": null, "raman_active": true, "kinetic_energy": "O 100%", "motion": "bends PO₄ groups"}, {"frequency_cm-1": 344, "symmetry": "Au", "relative_intensity": null, "raman_active": false, "kinetic_energy": "O 100%", "motion": "bends PO₄ groups"}, {"frequency_cm-1": 350, "symmetry": "B2u (∥ b)", "relative_intensity": 0, "raman_active": false, "kinetic_energy": "O 100%", "motion": "bends PO₄ groups"}, {"frequency_cm-1": 352, "symmetry": "B3g", "relative_intensity": null, "raman_active": true, "kinetic_energy": "O 100%", "motion": "bends PO₄ groups"}, {"frequency_cm-1": 374, "symmetry": "B2u (∥ b)", "relative_intensity": 0, "raman_active": false, "kinetic_energy": "O 100%", "motion": "bends PO₄ groups"}, {"frequency_cm-1": 389, "symmetry": "B3g", "relative_intensity": null, "raman_active": true, "kinetic_energy": "O 100%", "motion": "bends PO₄ groups"}, {"frequency_cm-1": 392, "symmetry": "Au", "relative_intensity": null, "raman_active": false, "kinetic_energy": "O 99%", "motion": "bends PO₄ groups"}, {"frequency_cm-1": 410, "symmetry": "B1g", "relative_intensity": null, "raman_active": true, "kinetic_energy": "O 100%", "motion": "bends PO₄ groups"}, {"frequency_cm-1": 448, "symmetry": "Ag", "relative_intensity": null, "raman_active": true, "kinetic_energy": "O 99%", "motion": "bends PO₄ groups"}, {"frequency_cm-1": 458, "symmetry": "B1u (∥ c)", "relative_intensity": 0, "raman_active": false, "kinetic_energy": "O 98%", "motion": "bends PO₄ groups"}, {"frequency_cm-1": 464, "symmetry": "B3u (∥ a)", "relative_intensity": 0, "raman_active": false, "kinetic_energy": "O 99%", "motion": "bends PO₄ groups"}, {"frequency_cm-1": 464, "symmetry": "B2g", "relative_intensity": null, "raman_active": true, "kinetic_energy": "O 98%", "motion": "bends PO₄ groups"}, {"frequency_cm-1": 514, "symmetry": "Au", "relative_intensity": null, "raman_active": false, "kinetic_energy": "O 71%, P 29%", "motion": "bends PO₄ groups"}, {"frequency_cm-1": 516, "symmetry": "B2u (∥ b)", "relative_intensity": 5, "raman_active": false, "kinetic_energy": "O 70%, P 30%", "motion": "bends PO₄ groups"}, {"frequency_cm-1": 516, "symmetry": "B1g", "relative_intensity": null, "raman_active": true, "kinetic_energy": "O 71%, P 28%", "motion": "bends PO₄ groups"}, {"frequency_cm-1": 517, "symmetry": "B1u (∥ c)", "relative_intensity": 0, "raman_active": false, "kinetic_energy": "O 75%, P 25%", "motion": "bends PO₄ groups"}, {"frequency_cm-1": 518, "symmetry": "B3g", "relative_intensity": null, "raman_active": true, "kinetic_energy": "O 71%, P 29%", "motion": "bends PO₄ groups"}, {"frequency_cm-1": 521, "symmetry": "B3u (∥ a)", "relative_intensity": 8, "raman_active": false, "kinetic_energy": "O 70%, P 30%", "motion": "bends PO₄ groups"}, {"frequency_cm-1": 523, "symmetry": "Ag", "relative_intensity": null, "raman_active": true, "kinetic_energy": "O 71%, P 29%", "motion": "bends PO₄ groups"}, {"frequency_cm-1": 530, "symmetry": "B3u (∥ a)", "relative_intensity": 0, "raman_active": false, "kinetic_energy": "O 96%", "motion": "bends PO₄ groups"}, {"frequency_cm-1": 533, "symmetry": "B2g", "relative_intensity": null, "raman_active": true, "kinetic_energy": "O 85%", "motion": "bends PO₄ groups"}, {"frequency_cm-1": 537, "symmetry": "B1u (∥ c)", "relative_intensity": 0, "raman_active": false, "kinetic_energy": "O 99%", "motion": "bends PO₄ groups"}, {"frequency_cm-1": 542, "symmetry": "B2g", "relative_intensity": null, "raman_active": true, "kinetic_energy": "O 92%", "motion": "bends PO₄ groups"}, {"frequency_cm-1": 551, "symmetry": "Ag", "relative_intensity": null, "raman_active": true, "kinetic_energy": "O 97%", "motion": "bends PO₄ groups"}, {"frequency_cm-1": 554, "symmetry": "B3u (∥ a)", "relative_intensity": 0, "raman_active": false, "kinetic_energy": "O 82%, P 17%", "motion": "bends PO₄ groups"}, {"frequency_cm-1": 557, "symmetry": "B2g", "relative_intensity": null, "raman_active": true, "kinetic_energy": "O 79%, P 21%", "motion": "bends PO₄ groups"}, {"frequency_cm-1": 561, "symmetry": "Ag", "relative_intensity": null, "raman_active": true, "kinetic_energy": "O 83%, P 15%", "motion": "bends PO₄ groups"}, {"frequency_cm-1": 564, "symmetry": "B2u (∥ b)", "relative_intensity": 0, "raman_active": false, "kinetic_energy": "O 75%, P 24%", "motion": "bends PO₄ groups"}, {"frequency_cm-1": 569, "symmetry": "Au", "relative_intensity": null, "raman_active": false, "kinetic_energy": "O 76%, P 22%", "motion": "bends PO₄ groups"}, {"frequency_cm-1": 569, "symmetry": "B3g", "relative_intensity": null, "raman_active": true, "kinetic_energy": "O 76%, P 22%", "motion": "bends PO₄ groups"}, {"frequency_cm-1": 569, "symmetry": "B1u (∥ c)", "relative_intensity": 0, "raman_active": false, "kinetic_energy": "O 83%, P 16%", "motion": "bends PO₄ groups"}, {"frequency_cm-1": 574, "symmetry": "B1g", "relative_intensity": null, "raman_active": true, "kinetic_energy": "O 77%, P 21%", "motion": "bends PO₄ groups"}, {"frequency_cm-1": 611, "symmetry": "B1u (∥ c)", "relative_intensity": 21, "raman_active": false, "kinetic_energy": "O 66%, P 33%", "motion": "bends PO₄ groups"}, {"frequency_cm-1": 612, "symmetry": "Ag", "relative_intensity": null, "raman_active": true, "kinetic_energy": "O 69%, P 30%", "motion": "bends PO₄ groups"}, {"frequency_cm-1": 618, "symmetry": "B2g", "relative_intensity": null, "raman_active": true, "kinetic_energy": "O 69%, P 30%", "motion": "bends PO₄ groups"}, {"frequency_cm-1": 618, "symmetry": "B3u (∥ a)", "relative_intensity": 0, "raman_active": false, "kinetic_energy": "O 67%, P 32%", "motion": "bends PO₄ groups"}, {"frequency_cm-1": 629, "symmetry": "Ag", "relative_intensity": null, "raman_active": true, "kinetic_energy": "O 72%, P 27%", "motion": "bends PO₄ groups"}, {"frequency_cm-1": 629, "symmetry": "B2g", "relative_intensity": null, "raman_active": true, "kinetic_energy": "O 71%, P 27%", "motion": "bends PO₄ groups"}, {"frequency_cm-1": 634, "symmetry": "B1u (∥ c)", "relative_intensity": 0, "raman_active": false, "kinetic_energy": "O 72%, P 27%", "motion": "bends PO₄ groups"}, {"frequency_cm-1": 637, "symmetry": "B3u (∥ a)", "relative_intensity": 0, "raman_active": false, "kinetic_energy": "O 69%, P 30%", "motion": "bends PO₄ groups"}, {"frequency_cm-1": 952, "symmetry": "B2g", "relative_intensity": null, "raman_active": true, "kinetic_energy": "O 99%", "motion": "stretches P–O symmetrically"}, {"frequency_cm-1": 953, "symmetry": "B3u (∥ a)", "relative_intensity": 0, "raman_active": false, "kinetic_energy": "O 99%", "motion": "stretches P–O symmetrically"}, {"frequency_cm-1": 954, "symmetry": "Ag", "relative_intensity": null, "raman_active": true, "kinetic_energy": "O 99%", "motion": "stretches P–O symmetrically"}, {"frequency_cm-1": 954, "symmetry": "B1u (∥ c)", "relative_intensity": 0, "raman_active": false, "kinetic_energy": "O 100%", "motion": "stretches P–O symmetrically"}, {"frequency_cm-1": 955, "symmetry": "Au", "relative_intensity": null, "raman_active": false, "kinetic_energy": "O 59%, P 41%", "motion": "stretches P–O antisymmetrically"}, {"frequency_cm-1": 958, "symmetry": "B2u (∥ b)", "relative_intensity": 100, "raman_active": false, "kinetic_energy": "O 58%, P 42%", "motion": "stretches P–O antisymmetrically"}, {"frequency_cm-1": 959, "symmetry": "B1g", "relative_intensity": null, "raman_active": true, "kinetic_energy": "O 58%, P 41%", "motion": "stretches P–O antisymmetrically"}, {"frequency_cm-1": 962, "symmetry": "B3g", "relative_intensity": null, "raman_active": true, "kinetic_energy": "O 58%, P 42%", "motion": "stretches P–O antisymmetrically"}, {"frequency_cm-1": 981, "symmetry": "B2g", "relative_intensity": null, "raman_active": true, "kinetic_energy": "O 96%", "motion": "stretches P–O"}, {"frequency_cm-1": 983, "symmetry": "B1u (∥ c)", "relative_intensity": 0, "raman_active": false, "kinetic_energy": "O 95%", "motion": "stretches P–O"}, {"frequency_cm-1": 984, "symmetry": "B3u (∥ a)", "relative_intensity": 8, "raman_active": false, "kinetic_energy": "O 96%", "motion": "stretches P–O symmetrically"}, {"frequency_cm-1": 986, "symmetry": "Ag", "relative_intensity": null, "raman_active": true, "kinetic_energy": "O 63%, P 37%", "motion": "stretches P–O antisymmetrically"}, {"frequency_cm-1": 992, "symmetry": "Ag", "relative_intensity": null, "raman_active": true, "kinetic_energy": "O 95%", "motion": "stretches P–O"}, {"frequency_cm-1": 992, "symmetry": "B3u (∥ a)", "relative_intensity": 74, "raman_active": false, "kinetic_energy": "O 61%, P 39%", "motion": "stretches P–O antisymmetrically"}, {"frequency_cm-1": 999, "symmetry": "B1u (∥ c)", "relative_intensity": 37, "raman_active": false, "kinetic_energy": "O 55%, P 44%", "motion": "stretches P–O antisymmetrically"}, {"frequency_cm-1": 1001, "symmetry": "Ag", "relative_intensity": null, "raman_active": true, "kinetic_energy": "O 58%, P 42%", "motion": "stretches P–O antisymmetrically"}, {"frequency_cm-1": 1001, "symmetry": "B2g", "relative_intensity": null, "raman_active": true, "kinetic_energy": "O 58%, P 41%", "motion": "stretches P–O antisymmetrically"}, {"frequency_cm-1": 1002, "symmetry": "B2u (∥ b)", "relative_intensity": 0, "raman_active": false, "kinetic_energy": "O 59%, P 41%", "motion": "stretches P–O antisymmetrically"}, {"frequency_cm-1": 1007, "symmetry": "B3g", "relative_intensity": null, "raman_active": true, "kinetic_energy": "O 59%, P 41%", "motion": "stretches P–O antisymmetrically"}, {"frequency_cm-1": 1009, "symmetry": "Au", "relative_intensity": null, "raman_active": false, "kinetic_energy": "O 58%, P 42%", "motion": "stretches P–O antisymmetrically"}, {"frequency_cm-1": 1015, "symmetry": "B1g", "relative_intensity": null, "raman_active": true, "kinetic_energy": "O 58%, P 42%", "motion": "stretches P–O antisymmetrically"}, {"frequency_cm-1": 1018, "symmetry": "B3u (∥ a)", "relative_intensity": 3, "raman_active": false, "kinetic_energy": "O 58%, P 42%", "motion": "stretches P–O antisymmetrically"}, {"frequency_cm-1": 1024, "symmetry": "B1u (∥ c)", "relative_intensity": 1, "raman_active": false, "kinetic_energy": "O 64%, P 36%", "motion": "stretches P–O antisymmetrically"}, {"frequency_cm-1": 1032, "symmetry": "Ag", "relative_intensity": null, "raman_active": true, "kinetic_energy": "O 56%, P 44%", "motion": "stretches P–O antisymmetrically"}, {"frequency_cm-1": 1032, "symmetry": "B2g", "relative_intensity": null, "raman_active": true, "kinetic_energy": "O 63%, P 37%", "motion": "stretches P–O antisymmetrically"}, {"frequency_cm-1": 1063, "symmetry": "B1u (∥ c)", "relative_intensity": 51, "raman_active": false, "kinetic_energy": "O 57%, P 43%", "motion": "stretches P–O antisymmetrically"}, {"frequency_cm-1": 1065, "symmetry": "Ag", "relative_intensity": null, "raman_active": true, "kinetic_energy": "O 56%, P 44%", "motion": "stretches P–O antisymmetrically"}, {"frequency_cm-1": 1076, "symmetry": "B3u (∥ a)", "relative_intensity": 0, "raman_active": false, "kinetic_energy": "O 60%, P 40%", "motion": "stretches P–O antisymmetrically"}, {"frequency_cm-1": 1077, "symmetry": "B2g", "relative_intensity": null, "raman_active": true, "kinetic_energy": "O 56%, P 44%", "motion": "stretches P–O antisymmetrically"}, {"frequency_cm-1": 1090, "symmetry": "B3u (∥ a)", "relative_intensity": 0, "raman_active": false, "kinetic_energy": "O 58%, P 42%", "motion": "stretches P–O antisymmetrically"}, {"frequency_cm-1": 1103, "symmetry": "B2g", "relative_intensity": null, "raman_active": true, "kinetic_energy": "O 58%, P 41%", "motion": "stretches P–O antisymmetrically"}, {"frequency_cm-1": 1110, "symmetry": "B1u (∥ c)", "relative_intensity": 1, "raman_active": false, "kinetic_energy": "O 59%, P 41%", "motion": "stretches P–O antisymmetrically"}]}, "structure": {"cell": {"a": 13.954, "b": 6.97, "c": 6.156}, "sites": [["Ca", "4c", 0.1193, 0.25, 0.1063], ["U", "4c", 0.3727, 0.25, 0.8713], ["P", "4c", 0.1287, 0.25, 0.6015], ["P", "4c", 0.3714, 0.25, 0.3711], ["O", "4c", 0.034, 0.25, 0.7302], ["O", "4c", 0.2099, 0.25, 0.7699], ["O", "4c", 0.2876, 0.25, 0.208], ["O", "4c", 0.4611, 0.25, 0.2254], ["O", "8d", 0.1329, 0.0733, 0.4512], ["O", "8d", 0.1295, 0.5775, 0.0285]], "relaxed_in": "r²SCAN+U (U = 1 eV on uranium)", "starting_structure": "a measured one from the Crystallography Open Database"}, "ground_state": {"method": "r²SCAN+U", "program": "dft", "energy_above_hull_meV_per_atom": 0, "magnetic_order": "ferromagnetic", "kind_of_order_is_decided_in_this_method": false}, "notes_on_the_results": {"notes": ["The Born charges, as means over directions and each element's atoms, are 2.57 for Ca, 5.56 for U, 3.87 for P and −1.98 for O. A line's dipole needn't follow from the mean Born charges, since their principal values run from 2.69 to 4.85 for P and from −3.90 to −0.94 for O.", "The remaining notes are on the crystal's structure and ground state.", "Learned potentials relaxed some other structures of this formula and put them higher, and DFT didn't calculate them, so one may still be lower.", "The magnetic order is undecided, since the lowest states are too close to rank with confidence.", "The ground state's band edges weren't searched for again with spin–orbit coupling, so its gap with that may be too wide."]}, "run_times": {"this_property": ["r²SCAN+U finite-difference Γ-point phonons with their ground state (48 atoms, 24 k-points, spin-polarised): 2.2 h on 16 vCPUs (Intel Xeon).", "r²SCAN+U single point with Berry-phase polarisation, 45 runs (48 atoms, 75 k-points, spin-polarised): 4.6 to 34 min each on 16 vCPUs, summing to 12 h.", "HSE06 single point (48 atoms, 8 k-points, spin-polarised): 9.1 min on 16 vCPUs (Intel Xeon).", "HSE06 DFPT permittivity and Born charges with their ground state (48 atoms, 8 k-points, spin-polarised): 81 min on 32 vCPUs (Intel Xeon).", "Together these used 265 vCPU-hours."]}}